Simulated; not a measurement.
{"formula": "CaInSb", "space_group": "I4/mmm", "property": "Bader charges", "method": {"name": "r²SCAN+rVV10, with Bader's analysis of the density", "program": "our DFT code", "known_error": "In our tests on over 100 crystals, our DFT code's and VASP's mean charges of an element differed by 0.01 e in the median, and by about 0.3 e at most, in perchlorates, where our DFT code's match a calculation with all the electrons."}, "notes": ["A Bader charge is not an oxidation state: in a salt it's usually smaller, and in an alloy it also counts how the atoms share the space.", "Our own script averages the atoms' charges, and gives any maximum of the density on a bond between two like atoms of a non-metal or metalloid to those atoms.", "Electrons between the atoms, as in an electride, count as an atom's unless the density has a maximum there.", "The values leave out spin–orbit coupling."], "caution": "The crystal's structure or ground state is in some doubt; see the notes after the results.", "structure": {"cell": {"a": 4.537, "c": 16.533}, "sites": [["Ca", "4e", 0, 0, 0.1618], ["In", "4c", 0, 0.5, 0], ["Sb", "4e", 0, 0, 0.3539]], "relaxed_in": "r²SCAN+rVV10", "starting_structure": "a calculated one from the Alexandria database"}, "values": {"mean_charges_e": {"Ca": 1.39, "In": 0.01, "Sb": -1.4}, "mean_basin_volumes_Å3": {"Ca": 15.2, "In": 26.4, "Sb": 43.5}}, "ground_state": {"method": "r²SCAN+rVV10", "program": "our DFT code", "energy_above_hull_meV_per_atom": 112, "magnetic_order": "none"}, "notes_on_the_results": {"notes": ["The remaining notes are on the crystal's structure and ground state.", "The crystal lies 112 meV per atom above another structure of this formula, one from Alexandria in space group Cmcm."]}, "run_times": {"this_property": ["Our DFT code, r²SCAN+rVV10 single point with Bader charges (6 atoms, 512 k-points): 13 s on 4 vCPUs (Intel Xeon)."]}}